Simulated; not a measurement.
{"formula": "Sc2GaF9", "space_group": "P-3m1", "property": "Seebeck coefficient against doping and temperature", "of": {"carriers": "electrons"}, "method": {"name": "Boltzmann equation at a constant relaxation time, on HSE06's bands with spin–orbit coupling, as our own script fitted them to its levels and r²SCAN's", "program": "The DFT code and BoltzTraP2 26.3.1", "known_error": "In our only tests with gaps over 1 eV in r²SCAN, on three oxides and TiCoSb, whose gaps reach 2.2 eV, it fell short of all 14 measured coefficients, typically by a third."}, "notes": ["BoltzTraP2 interpolated the bands from 217 k-points that symmetry leaves distinct, and misses further points near the edges by about 1 meV.", "Each mass is that of one parabolic band with as many electrons and the same conductivity or Seebeck coefficient.", "The values without an axis are for grains of all orientations side by side.", "While one sign of carrier conducts, the coefficient depends on how the relaxation time changes with energy, and not on its length. The second set of values has scattering in proportion to the density of states, which in doped crystals missed measurements by more, nearly always falling short, and sometimes had the wrong sign.", "Doping only moves the Fermi level in the static crystal's bands, which is crude at 10²¹ per cm³. Phonon drag and polarons are left out, and whether the crystal can be so doped or so heated isn't calculated.", "The remaining notes are on the crystal's structure and ground state.", "The gap of a halide in r²SCAN is typically 25 to 35% too narrow, by our tests."], "caution": "Some of these results are doubtful; see the notes after them.", "structure": {"cell": {"a": 5.568, "c": 6.831}, "sites": [["Sc", "2d", "1/3", "2/3", 0.3244], ["Ga", "1a", 0, 0, 0], ["F", "3f", 0.5, 0, 0.5], ["F", "6i", 0.1603, 0.8397, 0.1582]], "relaxed_in": "r²SCAN", "starting_structure": "a calculated one, made by putting other elements into a structure from the Materials Project or the Crystallography Open Database and relaxing it with the learned potential PET-OMat"}, "values": {"net_doping_per_cm3": [1e+18, 1e+19, 1e+20, 1e+21], "seebeck_coefficient_microvolt_per_K": {"300 K": [-846, -648, -450, -254], "600 K": [-894, -695, -497, -298], "900 K": [-912, -713, -515, -315]}, "seebeck_coefficient_with_scattering_by_density_of_states_microvolt_per_K": {"300 K": [-794, -596, -401, -233], "600 K": [-908, -710, -512, -316], "900 K": [-932, -734, -536, -337]}, "seebeck_coefficient_by_axis_microvolt_per_K": {"a": {"300 K": [-850, -652, -454, -258], "600 K": [-896, -698, -499, -300], "900 K": [-913, -715, -516, -317]}, "c": {"300 K": [-794, -596, -398, -199], "600 K": [-841, -642, -444, -244], "900 K": [-868, -670, -472, -273]}}, "conductivity_over_relaxation_time_1e18_per_ohm_m_s": {"300 K": [0.0044, 0.044, 0.44, 4.4], "600 K": [0.0041, 0.041, 0.41, 4.1], "900 K": [0.0039, 0.039, 0.39, 3.9]}, "conductivity_over_relaxation_time_by_axis_1e18_per_ohm_m_s": {"a": {"300 K": [0.0062, 0.062, 0.62, 6.1], "600 K": [0.0059, 0.059, 0.59, 5.8], "900 K": [0.0056, 0.056, 0.56, 5.6]}, "c": {"300 K": [0.00097, 0.0097, 0.096, 0.87], "600 K": [0.00058, 0.0058, 0.057, 0.54], "900 K": [0.00043, 0.0043, 0.043, 0.41]}}, "fermi_level_above_the_conduction_band_bottom_eV": {"300 K": [-0.18, -0.12, -0.06, 0.0], "600 K": [-0.42, -0.3, -0.18, -0.06], "900 K": [-0.67, -0.49, -0.31, -0.13]}, "conductivity_mass_in_electron_masses": {"300 K": [6.4, 6.4, 6.4, 6.5], "600 K": [6.9, 6.9, 6.9, 6.9], "900 K": [7.3, 7.3, 7.3, 7.3]}, "seebeck_mass_in_electron_masses": {"300 K": [15, 15, 15, 15], "600 K": [11, 11, 11, 11], "900 K": [8.5, 8.5, 8.5, 8.2]}, "highest_power_factor_over_relaxation_time_1e10_W_per_m_K2_s": {"300 K": 28, "600 K": 36, "900 K": 38}, "doping_at_that_power_factor_per_cm3": {"300 K": 1e+21, "600 K": 1e+21, "900 K": 1e+21}, "seebeck_coefficient_at_that_power_factor_microvolt_per_K": {"300 K": -254, "600 K": -298, "900 K": -315}, "gap_of_these_bands_eV": 9.07}, "ground_state": {"method": "r²SCAN", "program": "dft", "energy_above_hull_meV_per_atom": 5, "magnetic_order": "none"}, "notes_on_the_results": {"notes": ["The electrons are so heavy that they may hop rather than move in bands, which the calculation assumes.", "The bands are r²SCAN's, corrected by a fit to HSE06's own levels at 71 k-points. Near the edges the fit misses a point that is left out of it by about 12 meV, on average.", "The bands have a gap of 9.07 eV, against a gap of 7.22 eV in r²SCAN with spin–orbit coupling.", "Within 0.3 eV of their bottom, the conduction bands have minima at Γ (one valley, shared by 2 bands) and at Γ (one valley, 0.04 eV higher).", "The highest power factor is sought among the dopings of 10¹⁷ to 10²¹ per cm³ that give the coefficient the carriers' own sign, and leave the Fermi level within 0.5 eV of the gap. At 300, 600 and 900 K it is still rising at one of those limits."]}, "run_times": {"this_property": ["r²SCAN+SOC single point with band energies, 5 runs (12 atoms, 4×4×4 k-mesh): from 7 s (bands at 38 k-points) to 28 s (bands at 103 k-points) on 16 vCPUs, summing to 78 s.", "Gaussian-process model of a hybrid's correction to the bands, 4 runs: 2 to 4 s each on 4 vCPUs (AMD EPYC), summing to 11 s.", "HSE06+SOC single point with band energies, 3 runs (12 atoms, 18 k-points, light settings): from 2.6 min (bands at 20 k-points) to 3.2 min (bands at 25 k-points) on 16 vCPUs, summing to 8.7 min.", "BoltzTraP2, band interpolation and Boltzmann transport (12 atoms, 22 bands, 217 irreducible k-points): 7 s on 4 vCPUs (AMD EPYC).", "BoltzTraP2, band interpolation and search for valleys (12 atoms, 22 bands, 217 irreducible k-points): 2 s on 4 vCPUs (AMD EPYC).", "Together these used 2.7 vCPU-hours."]}}